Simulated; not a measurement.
{"formula": "C15H16N2O", "space_group": "Cc", "property": "relaxed structure and formation energy", "method": {"name": "r²SCAN+rVV10", "program": "dft", "known_error": "On molecular and organic crystals with hydrogen in our tests, none with a Hubbard U, it put 14 formation energies 0.1 eV per atom below their measured enthalpies, and made volumes 5% too small, on average. Its competing phases and elements may have used any of our builds. Put on one zero, their energies agreed within 0.13 meV per atom in nine of ten, but about one magnetic run in fifty ended in another state."}, "notes": ["DFT took every step of the relaxation. No distortion of lower symmetry was looked for, except any that an order of spins or orbitals brings, so the crystal may be unstable against one.", "The hull is built from a list of measured and predicted phases of these elements, in the same method. Most of those were relaxed by a learned potential and then loosely by DFT, which in a few left the potential's cell as it was.", "The formation energy leaves out zero-point energy, which matters with so much hydrogen, and in our tests those of compounds rich in N–H bonds lay 0.06 to 0.19 eV per atom below their measured enthalpies.", "The cohesive energy is relative to free atoms, and not to free molecules.", "An organic compound can lie far above the hull and still keep, since its bonds change only over high barriers.", "The groups are judged by their atoms' distances, and leave out bonds to metals.", "A label such as C1 counts that element's sites, in the structure's order.", "The formation energy is relative to graphite, H₂ molecules, O₂ molecules and N₂ molecules.", "Our list of phases has no other structure of this formula, so none was compared.", "In a crystal of molecules, the gap in r²SCAN+rVV10 was typically 35 to 45% narrower than by G₀W₀ in our tests."], "caution": "Some of these results are doubtful; see the notes after them.", "structure": {"cell": {"a": 6.609, "b": 17.589, "c": 10.294, "beta": 106.25}, "sites": [["C", "4a", 0, 0.0009, 0], ["C", "4a", 0.0084, 0.2281, 0.9193], ["C", "4a", 0.0163, 0.4315, 0.7521], ["C", "4a", 0.0671, 0.4235, 0.2238], ["C", "4a", 0.0731, 0.2902, 0.733], ["C", "4a", 0.0983, 0.4987, 0.7079], ["C", "4a", 0.1108, 0.3713, 0.7073], ["C", "4a", 0.1824, 0.1842, 0.8832], ["C", "4a", 0.1771, 0.3722, 0.1671], ["C", "4a", 0.2412, 0.4748, 0.6355], ["C", "4a", 0.2663, 0.2402, 0.7969], ["C", "4a", 0.2862, 0.1592, 0.3283], ["C", "4a", 0.3169, 0.3975, 0.0955], ["C", "4a", 0.3533, 0.4742, 0.0778], ["C", "4a", 0.3632, 0.0767, 0.3333], ["H", "4a", 0.041, 0.0462, 0.4433], ["H", "4a", 0.1468, 0.0241, 0.0659], ["H", "4a", 0.1093, 0.1345, 0.8245], ["H", "4a", 0.1532, 0.3117, 0.176], ["H", "4a", 0.1621, 0.1694, 0.2339], ["H", "4a", 0.2246, 0.1722, 0.4136], ["H", "4a", 0.2264, 0.0397, 0.2937], ["H", "4a", 0.2991, 0.1634, 0.9734], ["H", "4a", 0.327, 0.2138, 0.7197], ["H", "4a", 0.3247, 0.3627, 0.5866], ["H", "4a", 0.3907, 0.2755, 0.861], ["H", "4a", 0.3983, 0.3561, 0.05], ["H", "4a", 0.4347, 0.0595, 0.4383], ["H", "4a", 0.4269, 0.4547, 0.4278], ["H", "4a", 0.4607, 0.0957, 0.7803], ["H", "4a", 0.4784, 0.2374, 0.1393], ["O", "4a", 0.4248, 0.287, 0.5094], ["N", "4a", 0.2458, 0.3967, 0.6366], ["N", "4a", 0.4564, 0.2124, 0.3344]], "relaxed_in": "r²SCAN+rVV10", "before_relaxation": {"source": "a measured one from the Crystallography Open Database", "space_group": "Cc", "cell": {"a": 6.758, "b": 17.863, "c": 10.457, "beta": 104.43}, "sites": [["C", "4a", 0, 0.0041, 0], ["C", "4a", 0.0037, 0.23, 0.9122], ["C", "4a", 0.0135, 0.4286, 0.7464], ["C", "4a", 0.0684, 0.4283, 0.2193], ["C", "4a", 0.0701, 0.289, 0.7269], ["C", "4a", 0.0964, 0.4949, 0.7023], ["C", "4a", 0.1059, 0.3695, 0.7013], ["C", "4a", 0.1754, 0.1877, 0.8781], ["C", "4a", 0.1764, 0.3783, 0.1634], ["C", "4a", 0.2367, 0.4714, 0.6309], ["C", "4a", 0.2576, 0.2418, 0.7909], ["C", "4a", 0.2864, 0.1603, 0.3206], ["C", "4a", 0.3157, 0.4033, 0.0946], ["C", "4a", 0.3513, 0.4779, 0.0749], ["C", "4a", 0.364, 0.0796, 0.3276], ["H", "4a", 0.0582, 0.0384, 0.4666], ["H", "4a", 0.1066, 0.0324, 0.0576], ["H", "4a", 0.1261, 0.142, 0.8306], ["H", "4a", 0.1563, 0.3272, 0.1715], ["H", "4a", 0.1822, 0.1675, 0.239], ["H", "4a", 0.2247, 0.1695, 0.3936], ["H", "4a", 0.25, 0.0458, 0.2956], ["H", "4a", 0.2802, 0.1752, 0.9569], ["H", "4a", 0.3085, 0.2151, 0.7249], ["H", "4a", 0.3131, 0.3669, 0.5935], ["H", "4a", 0.3661, 0.2727, 0.8432], ["H", "4a", 0.3887, 0.3678, 0.0602], ["H", "4a", 0.4281, 0.0666, 0.4186], ["H", "4a", 0.4306, 0.4649, 0.4277], ["H", "4a", 0.4785, 0.0884, 0.7675], ["H", "4a", 0.4933, 0.2351, 0.1453], ["O", "4a", 0.4192, 0.2843, 0.5011], ["N", "4a", 0.2399, 0.3946, 0.631], ["N", "4a", 0.4512, 0.2133, 0.3265]]}}, "values": {"formation_energy_eV_per_atom": -0.133, "energy_above_hull_meV_per_atom": 125, "cohesive_energy_eV_per_atom": 5.0, "band_gap_eV": 3.32, "gap_is_direct": true, "least_direct_gap_eV": 3.32, "density_g_per_cm3": 1.39, "volume_Å3_per_atom": 8.45, "magnetic_order": "none", "covalent_groups_of_non_metals_per_formula_unit": {"C15H16N2O": 1}, "dimensions_of_bonding": 0, "is_polar": true, "nearest_neighbours_Å": {"H–N": 1.02, "C–H": 1.08, "C–O": 1.23, "C–N": 1.34, "C–C": 1.37}, "neighbours": {"C1": "3 H (2 at 1.09 and 1 at 1.10 Å) and 1 C at 1.50 Å", "C2": "1 O at 1.23 Å, 1 N at 1.34 Å (O–C–N 125°) and 1 C at 1.52 Å", "C3, C6 and C14": "3 C at 1.37 to 1.50 Å", "C4, C9 and C13": "1 H at 1.08 to 1.09 Å and 2 C at 1.39 to 1.41 Å (C–C–C 118 to 123°)", "C5": "1 H at 1.10 Å, 1 N at 1.46 Å and 2 C at 1.49 and 1.54 Å", "C7 and C10": "2 C at 1.37 to 1.49 Å and 1 N at 1.37 to 1.38 Å", "C8, C11 and C15": "2 H at 1.09 to 1.10 Å (107 to 108° apart) and 2 C at 1.49 to 1.54 Å (C–C–C 103 to 110°)", "C12": "2 H at 1.09 and 1.10 Å (109° apart), 1 N at 1.45 Å and 1 C at 1.53 Å (N–C–C 111°)", "H1, H2, H3, H4, H5, H6, H7, H8, H9, H11, H12, H13, H14, H15 and H16": "1 C at 1.08 to 1.10 Å", "H10": "1 N at 1.02 Å, facing 1 O at 1.77 Å (N–H···O 167°)", "O": "1 C at 1.23 Å", "N1": "1 H at 1.02 Å and 2 C at 1.37 and 1.38 Å (C–N–C 108°)", "N2": "3 C (1 at 1.34, 1 at 1.45 and 1 at 1.46 Å)"}, "lowest_mixture_of_other_formulas": [{"formula": "C", "share_of_atoms": 0.382}, {"formula": "CH4", "space_group": "I-43m", "share_of_atoms": 0.294, "formation_energy_eV_per_atom": -0.258, "structure_is_from": "the Materials Project"}, {"formula": "NH3·H2O", "space_group": "Pbca", "share_of_atoms": 0.206, "formation_energy_eV_per_atom": -0.675}, {"formula": "NH3", "space_group": "P2_13", "share_of_atoms": 0.118, "formation_energy_eV_per_atom": -0.365, "structure_is_from": "the Materials Project"}], "energy_above_that_mixture_meV_per_atom": 125}, "measured": ["Measured at an unlisted temperature: a = 6.758 Å, b = 17.863 Å, c = 10.457 Å and β = 104.43° (Mangalaraj and Ramanathan, RSC Advances, 2012; COD 7238738). The relaxed volume is 6.0% smaller. In the measured cell, the relaxed fractional coordinates put every atom but H within 0.12 Å of its measured place, and every H within 0.33 Å. A measured place of H is often rough, above all where it was found with X-rays, which hardly see H and put it too near the atom that it is bonded to."], "notes_on_the_results": {"notes": ["Its volume ends 6% smaller than in the measured structure from which it began. The calculation leaves out thermal and zero-point expansion.", "The strongest bonds, judged by their lengths, form separate C₁₅H₁₆ON₂ groups, and the shortest contact between those is H–O at 1.77 Å. Between atoms other than H it is O–N at 2.77 Å.", "Started from a learned potential's guess instead, DFT ends with 6 of the 68 atoms over 0.15 Å from the places that are given, by up to 0.74 Å for H. That is 6 meV lower for all 68 atoms together.", "No moments survive from a start with parallel spins.", "The band gap is direct, at the zone-boundary point k = (0.5, 0.5, 0). The conduction bands are as low at a point near k = (0.4, 1, 0), to within 0.01 eV. Here k is in the reciprocal axes of the conventional cell."]}, "run_times": {"relaxation_and_ground_state": ["The learned potential PET-MAD, first guess at the structure, which DFT may not use (68 atoms): 1.8 min on 4 vCPUs (AMD EPYC).", "r²SCAN+rVV10 single point, 2 runs (68 atoms, spin-polarised): 17 s (16 k-points) and 34 s (20 k-points) on 16 vCPUs (Intel Xeon).", "r²SCAN+rVV10 relaxation, 7 runs (68 atoms): from 17 s (20 k-points, 2 steps) to 64 s (20 k-points, 11 steps) on 16 vCPUs (Intel Xeon), summing to 4.7 min.", "r²SCAN+rVV10 single point with band energies, 2 runs (68 atoms, 20 k-points): 36 s (bands at 26 k-points) and 55 s (bands at 60 k-points) on 16 vCPUs (Intel Xeon).", "Together these used 2.0 vCPU-hours."]}}